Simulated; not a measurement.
{"formula": "BaPt2Sb2", "space_group": "P2_1/m", "property": "band gap", "method": {"name": "HSE06, without phonons or spin–orbit coupling", "program": "dft", "known_error": "In our tests HSE06 closed several narrow gaps, of up to 0.3 eV, and an optical one of 0.75 eV. A zero can also be false where the real crystal has a lower symmetry."}, "structure": {"cell": {"a": 4.845, "b": 4.772, "c": 10.535, "beta": 91.45}, "sites": [["Ba", "2e", 0.2439, 0.25, 0.246], ["Pt", "2e", 0.2542, 0.25, 0.6191], ["Pt", "2e", 0.8054, 0.25, 0.0026], ["Sb", "2e", 0.2877, 0.25, 0.8801], ["Sb", "2e", 0.7495, 0.25, 0.5006]], "relaxed_in": "r²SCAN", "starting_structure": "a calculated one from the Open Quantum Materials Database"}, "values": {"band_gap_eV": 0.0, "band_gap_with_spin_orbit_eV": null}, "measured": ["Measured on BaPt2Sb2 (CaBe2Ge2 type, P4/nmm): band gap 0 eV (a metal, no gap)."], "ground_state": {"method": "r²SCAN", "program": "dft", "energy_above_hull_meV_per_atom": 0, "band_gap_eV": 0.0, "band_gap_with_spin_orbit_eV": 0.0, "magnetic_order": "none"}, "notes_on_the_results": {"notes": ["HSE06 with spin–orbit coupling wasn't run, since so plain a metal would have no gap with it either."]}, "run_times": {"this_property": ["HSE06 single point with band energies (10 atoms, 64 k-points, bands at 7 k-points): 32 s on 16 vCPUs (AMD EPYC)."]}}